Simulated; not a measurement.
{"formula": "C8H12BrN3O3S", "space_group": "P2_1", "property": "band gap under pressure", "method": {"name": "r²SCAN+rVV10, from cells of slightly less and more volume with the shape and atoms relaxed, at 0 K", "program": "dft", "known_error": "In our tests of r²SCAN on nine mostly stiff crystals without moments, the gap's dE/d ln V was on average 1.0 eV from the measured one and its dE/dP 7 meV per GPa, though a soft crystal's error per GPa can be many times that."}, "notes": ["Its molecules, chains or layers are only weakly bound to one another, so the modulus, and any slope per GPa, is rough.", "The remaining notes are on the crystal's structure and ground state.", "In a crystal of molecules, the gap in r²SCAN+rVV10 was typically 35 to 45% narrower than by G₀W₀ in our tests."], "structure": {"cell": {"a": 5.515, "b": 12.191, "c": 8.327, "beta": 104.14}, "sites": [["C", "2a", 0.0034, 0, 0.1725], ["C", "2a", 0.0261, 0.228, 0.1352], ["C", "2a", 0.1009, 0.4895, 0.4781], ["C", "2a", 0.1217, 0.6815, 0.7753], ["C", "2a", 0.1695, 0.158, 0.0596], ["C", "2a", 0.2764, 0.5203, 0.6437], ["C", "2a", 0.3949, 0.6356, 0.4473], ["C", "2a", 0.4793, 0.7532, 0.4405], ["H", "2a", 0.0334, 0.3158, 0.1203], ["H", "2a", 0.0784, 0.9581, 0.5099], ["H", "2a", 0.1907, 0.4294, 0.4142], ["H", "2a", 0.2425, 0.7301, 0.7189], ["H", "2a", 0.2386, -0.0037, 0.0147], ["H", "2a", 0.2751, 0.8183, 0.2365], ["H", "2a", 0.3504, 0.2747, 0.9618], ["H", "2a", 0.3699, 0.4484, 0.7091], ["H", "2a", 0.3199, 0.2565, 0.5025], ["H", "2a", 0.3836, 0.8077, 0.51], ["H", "2a", 0.414, 0.1393, 0.9147], ["H", "2a", 0.4906, 0.5832, 0.3753], ["O", "2a", 0.0029, 0.9005, 0.1957], ["O", "2a", 0.4531, 0.5958, 0.6159], ["O", "2a", 0.4414, 0.7857, 0.2729], ["N", "2a", 0.1325, 0.5712, 0.7548], ["N", "2a", 0.1408, 0.048, 0.0755], ["N", "2a", 0.3265, 0.1929, 0.9753], ["S", "2a", 0.0615, 0.6168, 0.3646], ["Br", "2a", 0.4824, 0.9388, 0.8545]], "relaxed_in": "r²SCAN+rVV10", "starting_structure": "a measured one from the Crystallography Open Database"}, "values": {"gap_slope_with_pressure_meV_per_GPa": -72.0, "gap_slope_with_log_volume_eV": 1.19, "least_direct_gap_slope_with_log_volume_eV": 1.19, "hydrostatic_bulk_modulus_GPa": 16.5}, "ground_state": {"method": "r²SCAN+rVV10", "program": "dft", "energy_above_hull_meV_per_atom": 202, "band_gap_eV": 3.0, "magnetic_order": "none"}, "notes_on_the_results": {"notes": ["With 2% less and more volume (steps of 0.02 in ln V), and the shape and atoms relaxed, the pressure changes by +0.36 and −0.31 GPa, which is a bulk modulus of 16.5 GPa. Each 1% of volume changes a by 0.61%, b by 0.18% and c by 0.15%, and the angles too.", "The r²SCAN+rVV10 gap changes by −25 meV when squeezed and by +23 meV when stretched, so dE/d ln V is 1.19 eV and dE/dP is −72.0 meV per GPa.", "The least direct gap changes by −25 meV when squeezed and by +23 meV when stretched, so its dE/d ln V is 1.19 eV and its dE/dP is −71.9 meV per GPa."]}, "run_times": {"this_property": ["r²SCAN+rVV10 relaxation in a fixed cell, 7 runs (56 atoms, 90 k-points): from 54 s (1 step) to 3.9 min (10 steps) on 16 vCPUs, summing to 16 min.", "r²SCAN+rVV10 single point with band energies, 3 runs (56 atoms, 24 k-points, bands at 28 k-points): 26 to 55 s each on 16 vCPUs (Intel Xeon), summing to 1.9 min.", "Together these used 4.7 vCPU-hours."]}}